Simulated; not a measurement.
{"formula": "CoZn6", "space_group": "Fm-3m", "property": "magnetic ground state among collinear orders", "method": {"name": "r²SCAN", "program": "dft", "known_error": "On metals of V to Ni other than oxides and halides in our tests, it told rightly whether a magnet has a net moment or is an antiferromagnet in 82 of 96, made strong magnets' net moments 14% too large on average, and gave moments to 13 of 22 that have no magnetic order. Its competing phases and elements may have used any of our builds. Put on one zero, their energies agreed within 0.13 meV per atom in nine of ten, but about one magnetic run in fifty ended in another state."}, "notes": ["The moments are spins alone, and a site's is that within a sphere whose radius is about 0.4 of its atom's shortest bond.", "Moments that are too large can reverse the polarisation's sign, as they do in iron.", "r²SCAN puts the magnetic metals Cr, Fe and Co too low in energy beside many of their compounds, so one that has been made can seem unstable, most of all where that element is among its competing phases.", "In our tests r²SCAN made most magnetic metals' net moments too large, a few by over half. A weak moment can be several times too large, and even a large one may not be real."], "caution": "Some of these results are doubtful; see the notes after them.", "values": {"magnetic_order": "ferromagnetic", "kind_of_order_is_decided_in_this_method": true, "net_moment_μB_per_formula_unit": 1.1, "magnetisation_T": 0.13, "site_moments_μB": {"Co": 1.19}, "spin_polarisation_at_fermi_level_percent": -10, "list_of_orders": [{"order": "parallel spins", "energy_meV_per_magnetic_atom": 0}, {"order": "spins opposed in 1/4 of the Co–Co pairs at 5.20 Å", "energy_meV_per_magnetic_atom": 15.4}, {"order": "spins opposed in half of the Co–Co pairs at 5.20 Å (0.7 μB on Co)", "energy_meV_per_magnetic_atom": 33}, {"order": "no moments", "energy_meV_per_magnetic_atom": 61}]}, "structure": {"cell": {"a": 7.349}, "sites": [["Co", "4a", 0, 0, 0], ["Zn", "24d", 0, 0.25, 0.25]], "relaxed_in": "r²SCAN", "starting_structure": "a calculated one from the Open Quantum Materials Database"}, "ground_state": {"method": "r²SCAN", "program": "dft", "energy_above_hull_meV_per_atom": 58}, "notes_on_the_results": {"notes": ["By their coarse meshes of k-points, the list's energies can be several meV off.", "The polarisation is averaged over about 0.1 eV, and is negative since it favours the minority spin.", "This is the lowest state found from six collinear starts. The list's distances and energies, per Co, are from rougher runs with fewer k-points, on the structure relaxed from parallel spins. With the full k-points, and relaxed only where that promised a gain, the best other state lies 15.9 meV per Co higher. The best other state turns over less often than the simplest orders do, as with two layers up and two down, or unevenly, as with one spin in four. Against parallel spins, the lowest of the simplest lies at +46 meV per Co with the full k-points."]}}